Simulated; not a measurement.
{"formula": "Ag3BiSe4", "space_group": "C2/m", "property": "phonon spectrum", "method": {"name": "harmonic phonons by finite displacements in r²SCAN", "program": "Our DFT code for the forces and phonopy 4.13 for the interpolation, with our own scripts for the force constants and sums", "known_error": "In our tests of r²SCAN, 11 of 136 crystals with a measured structure had an imaginary mode, and in 7 crystals whose lowest mode was at 20i to 73i cm⁻¹, VASP's lay within 9 cm⁻¹ of it."}, "notes": ["The electrons are smeared by 0.15 eV, which weakens any anomaly that comes from the Fermi surface.", "The zone's boundary is listed only where a wave doubles the cell.", "The k-points can move a metal's low modes far: in our tests a denser mesh raised one by half in one metal, and made a large imaginary one real in another.", "A negative frequency is an imaginary one.", "Wavevectors q are in the reciprocal axes of the conventional cell.", "The vibrations are calculated without spin–orbit coupling, which can shift them with such heavy atoms."], "caution": "Some of these results are doubtful; see the notes after them.", "structure": {"cell": {"a": 11.032, "b": 8.069, "c": 4.183, "beta": 90.65}, "sites": [["Ag", "2a", 0, 0, 0], ["Ag", "4f", 0.25, 0.25, 0.5], ["Bi", "2b", 0, 0.5, 0], ["Se", "4h", 0, 0.2435, 0.5], ["Se", "4i", 0.24, 0, 0.8864]], "relaxed_in": "r²SCAN", "starting_structure": "a calculated one from the Alexandria database"}, "values": {"has_imaginary_modes": null, "highest_frequency_cm-1": 198, "optical_frequencies_at_gamma_cm-1": [18, 41, 43, 51, 60, 63, 78, 81, 92, 100, 103, 112, 124, 137, 138, 142, 146, 162, 167, 184, 191], "frequencies_at_zone_boundary_cm-1": {"q = (1/2, 1/2, 0)": [-6, 35, 42, 45, 52, 55, 60, 60, 67, 73, 80, 83, 94, 106, 113, 117, 130, 133, 139, 148, 148, 179, 189, 191], "q = (1, 0, 0)": [26, 33, 37, 43, 50, 50, 61, 62, 70, 72, 79, 80, 103, 108, 114, 124, 127, 136, 148, 149, 152, 163, 183, 192], "q = (1, 0, 1/2)": [37, 39, 46, 49, 51, 52, 54, 64, 70, 71, 85, 108, 109, 113, 113, 119, 131, 135, 135, 148, 156, 165, 192, 197], "q = (1/2, 1/2, 1/2)": [39, 46, 47, 51, 58, 60, 65, 67, 68, 76, 78, 83, 98, 99, 124, 126, 136, 138, 140, 145, 151, 179, 188, 189], "q = (0, 0, 1/2)": [43, 43, 50, 53, 59, 62, 63, 63, 68, 78, 86, 100, 105, 110, 119, 122, 122, 133, 141, 147, 155, 167, 189, 198]}, "dispersion_cm-1": {"(ζ, 0, 0)": {"ζ = 0": [0, 0, 0, 18, 41, 43, 51, 60, 63, 78, 81, 92, 100, 103, 112, 124, 137, 138, 142, 146, 162, 167, 184, 191], "ζ = 1/4*": [12, 13, 33, 39, 42, 43, 51, 61, 63, 79, 82, 91, 103, 104, 109, 125, 127, 135, 140, 145, 156, 175, 185, 191], "ζ = 1/2*": [22, 25, 38, 41, 50, 59, 60, 63, 64, 82, 83, 88, 96, 108, 116, 121, 126, 127, 130, 144, 154, 179, 185, 192], "ζ = 3/4*": [26, 31, 37, 41, 50, 55, 62, 63, 71, 77, 81, 81, 97, 112, 114, 125, 126, 132, 133, 145, 154, 174, 183, 192], "ζ = 1": [26, 33, 37, 43, 50, 50, 61, 62, 70, 72, 79, 80, 103, 108, 114, 124, 127, 136, 148, 149, 152, 163, 183, 192]}, "(0, ζ, 0)": {"ζ = 0": [0, 0, 0, 18, 41, 43, 51, 60, 63, 78, 81, 92, 100, 103, 112, 124, 137, 138, 142, 146, 162, 167, 184, 191], "ζ = 1/4*": [6, 13, 27, 44, 47, 48, 54, 57, 61, 68, 77, 78, 102, 107, 111, 130, 132, 137, 143, 146, 163, 166, 187, 191], "ζ = 1/2": [-12, 30, 35, 45, 48, 54, 55, 58, 62, 62, 70, 73, 108, 109, 115, 117, 129, 138, 146, 148, 160, 164, 190, 190], "ζ = 3/4*": [22, 41, 43, 45, 45, 46, 58, 65, 68, 70, 72, 78, 105, 109, 111, 124, 128, 134, 148, 148, 157, 162, 185, 192], "ζ = 1": [26, 33, 37, 43, 50, 50, 61, 62, 70, 72, 79, 80, 103, 108, 114, 124, 127, 136, 148, 149, 152, 163, 183, 192]}, "(0, 0, ζ)": {"ζ = 0": [0, 0, 0, 18, 41, 43, 51, 60, 63, 78, 81, 92, 100, 103, 112, 124, 137, 138, 142, 146, 162, 167, 184, 191], "ζ = 1/8*": [-18, 15, 29, 30, 45, 51, 55, 61, 63, 71, 77, 92, 98, 110, 111, 121, 138, 138, 143, 143, 162, 166, 184, 192], "ζ = 1/4": [16, 28, 33, 47, 49, 55, 59, 62, 66, 69, 74, 83, 106, 114, 115, 118, 132, 140, 141, 146, 160, 167, 185, 195], "ζ = 3/8*": [38, 39, 48, 53, 55, 56, 62, 65, 70, 73, 82, 83, 104, 111, 119, 122, 127, 135, 143, 147, 156, 167, 188, 197], "ζ = 1/2": [43, 43, 50, 53, 59, 62, 63, 63, 68, 78, 86, 100, 105, 110, 119, 122, 122, 133, 141, 147, 155, 167, 189, 198]}}, "density_of_states": {"bin_width_cm-1": 10, "percent_of_modes": [0, 1, 2, 5, 9, 10, 10, 7, 4, 4, 6, 6, 7, 7, 7, 3, 1, 3, 4, 4], "percent_imaginary": 0.1}, "mean_frequency_cm-1": null, "zero_point_energy_meV_per_atom": null, "vibrational_entropy_J_per_K_mol_atoms": null, "isochoric_heat_capacity_J_per_K_mol_atoms": null}, "ground_state": {"method": "r²SCAN", "program": "our DFT code", "energy_above_hull_meV_per_atom": 28, "magnetic_order": "none"}, "notes_on_the_results": {"notes": ["The force constants are from frozen waves at 9 distinct wavevectors, on a superlattice that is at least 13 Å across. The softest waves were calculated again with more k-points. One more wave was calculated, where the interpolation was imaginary. One further wave was calculated apart, and the interpolation doesn't use it.", "It isn't settled whether any mode is imaginary. The lowest calculated mode is 19i cm⁻¹ at q = (0, 0, 1/6). That mode's stiffness is within the calculation's noise of zero. It has 67% of its kinetic energy on Se and 25% on Ag. Se moves furthest.", "The sums over the modes don't count as values, since they need every mode to be real, which is in doubt. With every imaginary mode taken as a real one of the same size, the sums over the zone give a mean frequency of 100 cm⁻¹, a zero-point energy of 18.6 meV per atom, and at 298 K an entropy of 46.6 and a heat capacity of 24.4 J/(K·mol of atoms).", "The dispersion's lines are in the reciprocal axes of the conventional cell, and run from Γ up to the wave that doubles the primitive cell. A point with * is interpolated, which is least sure for the lowest branches, and can make a real mode imaginary. Here the interpolation may well make the lowest modes too soft."]}, "run_times": {"this_property": ["Our DFT code, r²SCAN single point, 10 runs: from 19 s (8 atoms, 576 k-points) to 6.2 min (32 atoms, 144 k-points) on 16 vCPUs (AMD EPYC), summing to 37 min.", "Our DFT code, r²SCAN single point, 127 runs: from 12 s (8 atoms, 576 k-points) to 15 min (48 atoms, 192 k-points) on 16 vCPUs, summing to 4.6 h.", "phonopy, phonon spectrum and thermal properties from given force constants (8 atoms): 1 s on 4 vCPUs (AMD EPYC).", "phonopy, phonon density of states from given force constants (8 atoms): 1 s on 4 vCPUs (AMD EPYC).", "phonopy, phonon dispersion from given force constants (8 atoms): 1 s on 4 vCPUs (AMD EPYC).", "Together these used 83 vCPU-hours."]}}